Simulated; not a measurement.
{"formula": "Na3Sr(O2)4", "space_group": "Fmmm", "property": "plasma frequency and Fermi velocity", "method": {"name": "r²SCAN", "program": "The DFT code and BoltzTraP2 26.3.1", "known_error": "In our tests on 28 metals, its plasma frequencies missed the measured ones by 13% in the median and were mostly too high, most of all in the magnets Fe and FeSn, at 1.7 and 2.6 times the measured."}, "notes": ["BoltzTraP2 interpolated the bands from 4913 irreducible k-points. The sums over the Fermi surface are at 300 K, without spin–orbit coupling. The plasma frequency is Drude's, unscreened. All electrons are taken to have one mean free path λ, which isn't calculated. Correlations that make electrons heavier are left out.", "These are the figures of the magnetic order that is given, and can change much with that order.", "The remaining notes are on the crystal's structure and ground state.", "r²SCAN can give a metal moments that are too large, or that the real one lacks, and can choose the wrong order."], "caution": "The crystal's structure or ground state is in some doubt; see the notes after the results.", "values": {"plasma_frequency_eV": 1.62, "rms_fermi_velocity_1e5_m_per_s": 1.59, "resistivity_times_mean_free_path_1e-16_ohm_m2": 31.6, "lowest_plasma_frequency_eV": 1.04, "highest_plasma_frequency_eV": 2.06, "resistivity_times_mean_free_path_along_best_axis_1e-16_ohm_m2": 20.6, "resistivity_times_mean_free_path_along_worst_axis_1e-16_ohm_m2": 69.1, "spin_polarisation_of_current_percent": -100}, "structure": {"cell": {"a": 7.977, "b": 8.421, "c": 9.552}, "sites": [["Na", "4a", 0, 0, 0], ["Na", "8f", 0.25, 0.25, 0.25], ["Sr", "4b", 0, 0, 0.5], ["O", "16m", 0, 0.081, 0.2454], ["O", "16o", 0.2401, 0.1687, 0]], "relaxed_in": "r²SCAN", "starting_structure": "a calculated one from the Alexandria database"}, "ground_state": {"method": "r²SCAN", "program": "dft", "energy_above_hull_meV_per_atom": 46, "magnetic_order": "ferromagnetic"}, "notes_on_the_results": {"notes": ["The plasma frequency is 2.06 eV along b, 1.60 along a and 1.04 along c, with a root mean square of 1.62.", "The resistivity times λ is 20.6 × 10⁻¹⁶ Ω m² along b, 31.2 along a and 69.1 along c, with a harmonic mean of 31.6.", "The mean plasma frequency is 0.00 eV for the majority spin and 1.62 eV for the minority spin, which add in squares. In these sums the two spins have 0.00 and 0.53 states per eV and atom. With one relaxation time, the current's spin polarisation is 100%, in favour of the minority spin.", "The remaining notes are on the crystal's structure and ground state.", "The crystal's O₂ or O₃ groups have unpaired electrons, which r²SCAN spreads into a band. The superoxides of K, Rb and Cs are really insulators (Kováčik et al., 2012, arXiv:1206.1423), and this crystal may well be one too."]}, "run_times": {"this_property": ["r²SCAN single point with band energies, 13 runs (12 atoms, 600 k-points, spin-polarised): from 20 s (bands at 86 k-points) to 60 s (bands at 1,228 k-points) on 16 vCPUs (Intel Xeon), summing to 8.9 min.", "BoltzTraP2, band interpolation and Boltzmann transport, 4 runs (12 atoms, 8 bands): from 5 s (86 irreducible k-points) to 18 s (1,728 irreducible k-points) on 4 vCPUs (AMD EPYC), summing to 33 s.", "BoltzTraP2, band interpolation and Boltzmann transport (12 atoms, 8 bands, 4,913 irreducible k-points): 89 s on 32 vCPUs (AMD EPYC).", "Together these used 3.2 vCPU-hours."]}}